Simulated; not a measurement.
{"formula": "NiSn2F6", "space_group": "C2/c", "property": "Bader charges", "method": {"name": "r²SCAN+U (U = 2.4 eV on Ni), with Bader's analysis of the density", "program": "our DFT code", "known_error": "In our tests on over 100 crystals, our DFT code's and VASP's mean charges of an element differed by 0.01 e in the median, and by about 0.3 e at most, in perchlorates, where our DFT code's match a calculation with all the electrons."}, "notes": ["A Bader charge is not an oxidation state: in a salt it's usually smaller, and in an alloy it also counts how the atoms share the space.", "Our own script averages the atoms' charges, and gives any maximum of the density on a bond between two like atoms of a non-metal or metalloid to those atoms.", "The values leave out spin–orbit coupling.", "The remaining notes are on the crystal's structure and ground state.", "In our tests on five chlorides and bromides, the gap in r²SCAN with a U was up to 1.5 eV too narrow. We have tested no fluoride, whose gap may be several eV too narrow.", "r²SCAN+U can choose the wrong magnetic order, or give one to a crystal that really has none."], "values": {"mean_charges_e": {"Ni": 1.5, "Sn": 1.62, "F": -0.79}, "mean_basin_volumes_Å3": {"Ni": 9.0, "Sn": 22.0, "F": 14.9}}, "structure": {"cell": {"a": 9.562, "b": 11.498, "c": 5.409, "beta": 105.03}, "sites": [["Ni", "4e", 0, 0.0676, 0.25], ["Sn", "8f", 0.157, 0.3727, 0.1206], ["F", "8f", 0.0957, 0.389, 0.4669], ["F", "8f", 0.118, 0.0561, 0.6174], ["F", "8f", 0.1282, 0.1933, 0.175]], "relaxed_in": "r²SCAN+U (U = 2.4 eV on Ni)", "starting_structure": "a calculated one from the Alexandria database"}, "ground_state": {"method": "r²SCAN+U", "program": "our DFT code", "energy_above_hull_meV_per_atom": 78, "magnetic_order": "antiferromagnetic"}, "run_times": {"this_property": ["Our DFT code, r²SCAN+U single point with Bader charges (18 atoms, 144 k-points, spin-polarised): 51 s on 16 vCPUs (AMD EPYC)."]}}